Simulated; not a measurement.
{"series": "Metals at charge +1 in amorphous Al₃O₃N", "what_changes": "the metal", "about": "These values are gathered from the members' own records, and the series may have further members that aren't given here. A pair of members is compared in the methods that have both. The methods disagree on it if two put it in opposite orders, each by more than any stated margin, and it's otherwise too close to tell if one is within that margin. Signs are counted likewise. A percentage is null where the mean size is within the margin. Agreement between methods doesn't show that they're right.", "quantities": [{"quantity": "the barrier to moving 10 Å from the lowest site, in eV", "methods_and_checks": ["Plane-wave PAW DFT, at Γ, as means over one to four periodic amorphous cells. The cells were quenched by a learned potential, or built by bond switching with an assumed chemistry and annealed by one, and then relaxed by DFT. r²SCAN found the structures. The other methods are single points at its lowest sites and its one or two highest tops, and may themselves prefer others. DD-PBE0 is PBE0 with 1/ε∞ of exact exchange. The guest is one added atom, and a charge is the whole cell's. The barriers missed their check, as singly charged ions' barriers in SiO₂ and As₂Se₃ were about a quarter too low, and most other films and charges are unchecked. Cells scatter by about 20%, and barriers over 2.8 eV are usually too high, as lower chains are missed."], "members": [{"member": "Li", "note": "r²SCAN's cells give 2.30 and 2.00.", "r²SCAN+rVV10": 2.18, "PBEsol": 2.05, "HSE06": 2.04, "DD-PBE0": 2.03}, {"member": "Na", "note": "Some have doubts on their state or path.", "r²SCAN": 2.9, "r²SCAN+rVV10": 2.9, "HSE06": 2.83}, {"member": "Al", "note": "Some have doubts on their state or path.", "r²SCAN+rVV10": 3.03, "PBEsol": 2.89, "DD-PBE0": 3.04}, {"member": "K", "note": "Some have doubts on their state or path.", "r²SCAN": 3.99, "r²SCAN+rVV10": 3.98, "PBEsol": 3.6, "HSE06": 3.88, "DD-PBE0": 3.92}, {"member": "Fe", "r²SCAN": 2.26, "r²SCAN+rVV10": 2.28, "PBEsol": 2.06, "HSE06": 2.24, "DD-PBE0": 2.25}, {"member": "Co", "note": "Some have doubts on their state or path.", "r²SCAN": 2.28, "HSE06": 2.24, "DD-PBE0": 2.25}, {"member": "Ni", "note": "Some have doubts on their state or path.", "r²SCAN": 1.99, "PBEsol": 1.9, "HSE06": 2.05, "DD-PBE0": 2.07}, {"member": "Cu", "note": "Some have doubts on their state or path.", "r²SCAN": 2.51, "PBEsol": 2.4, "DD-PBE0": 2.39}, {"member": "Ga", "note": "Some have doubts on their state or path.", "r²SCAN+rVV10": 3.01, "PBEsol": 2.77, "HSE06": 2.88, "DD-PBE0": 2.88}, {"member": "Rb", "note": "Some have doubts on their state or path.", "r²SCAN": 4.95, "r²SCAN+rVV10": 4.93, "PBEsol": 4.43, "HSE06": 4.9, "DD-PBE0": 4.99}, {"member": "Ru", "note": "Some have doubts on their state or path.", "r²SCAN": 2.7, "r²SCAN+rVV10": 2.74, "PBEsol": 2.6, "HSE06": 2.56, "DD-PBE0": 2.55}, {"member": "Rh", "r²SCAN": 2.7, "r²SCAN+rVV10": 2.7, "PBEsol": 2.58, "HSE06": 2.63, "DD-PBE0": 2.63}, {"member": "Ag", "note": "Some have doubts on their state or path.", "r²SCAN+rVV10": 2.51, "PBEsol": 2.39, "HSE06": 2.46}, {"member": "In", "r²SCAN": 3.74, "r²SCAN+rVV10": 3.78, "PBEsol": 3.62, "HSE06": 3.64, "DD-PBE0": 3.62}, {"member": "Cs", "note": "Some have doubts on their state or path.", "r²SCAN": 4.85, "r²SCAN+rVV10": 4.85, "PBEsol": 4.51, "HSE06": 4.77, "DD-PBE0": 4.79}, {"member": "Os", "note": "Some have doubts on their state or path.", "r²SCAN": 2.57, "r²SCAN+rVV10": 2.58, "PBEsol": 2.79, "HSE06": 2.62, "DD-PBE0": 2.58}, {"member": "Au", "note": "Some have doubts on their state or path.", "r²SCAN": 3.25, "r²SCAN+rVV10": 3.26, "PBEsol": 3.07, "HSE06": 3.19, "DD-PBE0": 3.19}, {"member": "Tl", "r²SCAN": 4.01, "r²SCAN+rVV10": 4.0, "PBEsol": 3.56, "DD-PBE0": 4.01}, {"member": "Bi", "r²SCAN": 3.68, "r²SCAN+rVV10": 3.66, "PBEsol": 3.38, "HSE06": 3.67, "DD-PBE0": 3.71}]}]}